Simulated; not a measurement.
{"formula": "Ca2LaUS6", "space_group": "R3", "property": "altermagnetism and spin splitting", "method": {"name": "r²SCAN+rVV10", "program": "dft", "known_error": "Its classing of a given order agreed with a second analysis for all 137 antiferromagnets in our tests, so it is as sure as the calculated order and structure."}, "notes": ["The values leave out spin–orbit coupling.", "The remaining notes are on the crystal's structure and ground state.", "A partly filled 5f shell has several states in r²SCAN, and a calculation can end in one that is up to 0.1 eV per atom above the lowest, with another gap and another ranking of the magnetic orders.", "The moments on uranium are the spins alone, without the orbital moment, which opposes the spin and is usually as large or larger. The real moments on uranium, and their order, may be quite different, or they may vanish.", "r²SCAN puts the filled 5f levels of uranium too high and the empty ones too low, so the real gap may be much wider than r²SCAN's.", "With spin–orbit coupling a gap in r²SCAN+rVV10 is usually too narrow, so it needn't be nearer the real one than the gap without.", "r²SCAN+rVV10 can choose the wrong magnetic order, or give one to a crystal that really has none."], "values": {"is_altermagnet": false, "largest_spin_moment_within_a_sphere_μB": 1.2}, "structure": {"cell": {"a": 7.034, "c": 18.548}, "sites": [["Ca", "3a", 0, 0, 0], ["Ca", "3a", 0, 0, 0.4904], ["La", "3a", 0, 0, 0.2047], ["U", "3a", 0, 0, 0.6938], ["S", "9b", 0.0388, 0.3384, 0.7666], ["S", "9b", 0.0439, 0.6613, 0.2695]], "relaxed_in": "r²SCAN+rVV10", "starting_structure": "a calculated one from the Alexandria database"}, "ground_state": {"method": "r²SCAN+rVV10", "program": "dft", "energy_above_hull_meV_per_atom": 104, "magnetic_order": "antiferromagnetic"}, "notes_on_the_results": {"notes": ["In the calculated order, spins are parallel out to 7.03 Å, and opposed in all of the U–U pairs at 7.40 Å and in all at 10.21 Å. The real crystal's pattern can be another.", "It isn't an altermagnet, since a translation takes one spin's atoms to the other's, which makes the two spins' bands the same at every k-point. None of the orders that were searched is one.", "The remaining notes are on the crystal's structure and ground state.", "The spins lie 7.0 Å or more apart and hardly couple, so they would be paramagnetic at all but the lowest temperatures."]}}